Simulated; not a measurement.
{"formula": "Rb3RhF6", "space_group": "C2/m", "property": "spin–orbit splittings at the band edges", "method": {"name": "r²SCAN with spin–orbit coupling", "program": "dft", "known_error": "In our tests on 11 semiconductors with no atom heavier than tellurium, r²SCAN's split-off energies were typically 5% under the measured ones (in Carrier and Wei, arXiv:cond-mat/0403409), while its gaps are usually too narrow, and its spin splittings have had only one test against measurement (Sakano et al., arXiv:1205.3005)."}, "notes": ["The bands, and so the gap, were made self-consistent with spin–orbit coupling, with no atom moved.", "The crystal has an inversion, which with time reversal keeps every level twofold, so no band's spins are split.", "Coordinates of k are in the reciprocal axes of the conventional cell.", "The remaining notes are on the crystal's structure and ground state.", "In our tests on compounds of Rh, Ir, Pd, Pt or Au with oxygen or a halogen, the gap in r²SCAN was typically 30 to 50% narrower than HSE06's, which may itself be too wide."], "caution": "The crystal's structure or ground state is in some doubt; see the notes after the results.", "structure": {"cell": {"a": 10.83, "b": 6.24, "c": 6.607, "beta": 123.21}, "sites": [["Rb", "2a", 0, 0, 0], ["Rb", "4i", 0.2388, 0, 0.7312], ["Rh", "2d", 0, 0.5, 0.5], ["F", "4i", 0.2942, 0, 0.2094], ["F", "8j", 0.0516, 0.2763, 0.3444]], "relaxed_in": "r²SCAN", "starting_structure": "a calculated one from the Alexandria database"}, "values": {"r²SCAN_gap_without_the_coupling_eV": 2.8, "r²SCAN_gap_with_the_coupling_eV": 2.7, "valence_top_at": "zone-boundary point k = (0.5, 0.5, 0)", "conduction_bottom_at": "zone-boundary point k = (1, 0, 0)", "valence_split_off_energy_eV": 0.24, "valence_spin_splitting_meV": 0, "valence_spin_splitting_coefficient_α_eV_Å": 0, "conduction_spin_splitting_meV": 0, "conduction_spin_splitting_coefficient_α_eV_Å": 0}, "ground_state": {"method": "r²SCAN", "program": "dft", "energy_above_hull_meV_per_atom": 0, "magnetic_order": "none"}, "notes_on_the_results": {"notes": ["Without the coupling, the valence edge at the zone-boundary point k = (1, 0, −0.5) has three levels within 90 meV. With it, the second pair of levels there lies 216 meV lower than the first, and the third 272 meV lower. That fits one threefold level which the crystal field has split, with a split-off energy of 235 meV, though the levels' orbitals weren't examined. The coupling has the reverse of its sign in p orbitals, so papers often give this energy a minus sign.", "Without the coupling, the conduction edge isn't a threefold level that lies clear of the other bands, so it gets no split-off energy.", "The remaining notes are on the crystal's structure and ground state.", "The crystal's relaxation moved far from the starting structure.", "The crystal's relaxation began in space group P-1 with 10 atoms in the primitive cell, and ended within 0.03 Å of the higher symmetry of space group C2/m."]}, "run_times": {"this_property": ["r²SCAN+SOC single point with band energies (10 atoms, 48 k-points, with a search for the band edges over many further k-points): 22 s on 16 vCPUs (Intel Xeon)."]}}